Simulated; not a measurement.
{"formula": "CoCrF5", "space_group": "Immm", "property": "Bader charges", "method": {"name": "r²SCAN+U (U = 2.3 eV on Co and 1 eV on Cr), with Bader's analysis of the density", "program": "our DFT code", "known_error": "In our tests on over 100 crystals, our DFT code's and VASP's mean charges of an element differed by 0.01 e in the median, and by about 0.3 e at most, in perchlorates, where our DFT code's match a calculation with all the electrons."}, "notes": ["A Bader charge is not an oxidation state: in a salt it's usually smaller, and in an alloy it also counts how the atoms share the space.", "Our own script averages the atoms' charges, and gives any maximum of the density on a bond between two like atoms of a non-metal or metalloid to those atoms.", "The remaining notes are on the crystal's structure and ground state.", "In our tests on five chlorides and bromides, the gap in r²SCAN with a U was up to 1.5 eV too narrow. We have tested no fluoride, whose gap may be several eV too narrow.", "r²SCAN+U can choose the wrong magnetic order, or give one to a crystal that really has none."], "caution": "The crystal's structure or ground state is in some doubt; see the notes after the results.", "structure": {"cell": {"a": 3.707, "b": 6.271, "c": 7.643}, "sites": [["Co", "2a", 0, 0, 0], ["Cr", "2c", 0.5, 0.5, 0], ["F", "2d", 0.5, 0, 0.5], ["F", "4h", 0, 0.306, 0.5], ["F", "4i", 0, 0, 0.2513]], "relaxed_in": "r²SCAN+U (U = 2.3 eV on Co and 1 eV on Cr)", "starting_structure": "a calculated one from the Alexandria database"}, "values": {"mean_charges_e": {"Co": 1.59, "Cr": 2.1, "F": -0.74}, "mean_basin_volumes_Å3": {"Co": 10.3, "Cr": 7.3, "F": 14.2}}, "ground_state": {"method": "r²SCAN+U", "program": "our DFT code", "energy_above_hull_meV_per_atom": 68, "magnetic_order": "antiferromagnetic"}, "notes_on_the_results": {"notes": ["The remaining notes are on the crystal's structure and ground state.", "Another structure of this formula, one built by analogy in space group C2/c, lies 7 meV per atom below the crystal."]}, "run_times": {"this_property": ["Our DFT code, r²SCAN+U single point with Bader charges (14 atoms, 250 k-points, spin-polarised): 15 s on 16 vCPUs (AMD EPYC)."]}}